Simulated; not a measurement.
{"formula": "Rb3Pa3US8", "space_group": "R-3m", "property": "band gap", "method": {"name": "HSE06, without phonons or spin–orbit coupling", "program": "dft", "known_error": "In our tests HSE06 left no gap in two magnets that are measured to have one of about 1 eV or more."}, "notes": ["The calculation keeps the crystal's symmetry, so it could miss a gap that needs orbitals or charges to order, or atoms to pair.", "The remaining notes are on the crystal's structure and ground state.", "Few compounds of Pa have been made, so a missing competing phase is likelier than usual.", "A partly filled 5f shell has several states in r²SCAN, and a calculation can end in one that is up to 0.1 eV per atom above the lowest, with another gap and another ranking of the magnetic orders.", "The ground state's moments on protactinium and uranium are the spins alone, without the orbital moments that spin–orbit coupling brings. The real moments on protactinium and uranium, and their order, may be quite different, or they may vanish.", "r²SCAN puts the filled 5f levels of protactinium and uranium too high and the empty ones too low, which can close a gap, and then makes its magnetic order unreliable.", "r²SCAN+rVV10 can give a metal moments that are too large, or that the real one lacks, and can choose the wrong order."], "caution": "Some of these results are doubtful; see the notes after them.", "structure": {"cell": {"a": 8.043, "c": 23.419}, "sites": [["Rb", "9d", 0.5, 0, 0.5], ["Pa", "9e", 0.5, 0, 0], ["U", "3a", 0, 0, 0], ["S", "6c", 0, 0, 0.2674], ["S", "18h", 0.1653, 0.8347, 0.6013]], "relaxed_in": "r²SCAN+rVV10", "starting_structure": "a calculated one from the Alexandria database"}, "values": {"band_gap_eV": 0.0}, "ground_state": {"method": "r²SCAN+rVV10", "program": "dft", "energy_above_hull_meV_per_atom": 58, "band_gap_eV": 0.0, "band_gap_with_spin_orbit_eV": 0.0, "magnetic_order": "ferromagnetic", "kind_of_order_is_decided_in_this_method": false}, "notes_on_the_results": {"notes": ["It isn't counted as a half-metal in HSE06: the minority spin has a gap of 3.50 eV, but the Fermi level lies at or beyond its upper edge.", "HSE06's state is the lower of two that were found with the d or f orbitals filled differently, by 13 meV per atom.", "The remaining notes are on the crystal's structure and ground state.", "The magnetic order is undecided, since the lowest states are too close to rank with confidence.", "Spin–orbit coupling takes the ground state's density of states at the Fermi level from 0.49 to 0.59 per eV per atom."]}, "run_times": {"this_property": ["HSE06 single point with band energies (15 atoms, 50 k-points, bands at 9 k-points, spin-polarised): 18 min on 16 vCPUs (Intel Xeon).", "HSE06 single point with band energies, 2 runs (15 atoms, 50 k-points, bands at 9 k-points, spin-polarised): 12 to 51 min each on 32 vCPUs (Intel Xeon).", "PBEsol+U single point, 3 runs (15 atoms, 2×2×2 k-mesh, spin-polarised): 29 to 72 s each on 4 vCPUs (Intel Xeon), summing to 2.4 min.", "PBEsol+U search for the lowest filling of the orbitals (15 atoms, 2×2×2 k-mesh, spin-polarised, light settings): 73 s on 4 vCPUs (Intel Xeon).", "HSE06 single point with band energies, with its SCF unconverged, 2 runs (15 atoms, 50 k-points, bands at 9 k-points, spin-polarised): 5.7 to 6.2 min each on 32 vCPUs (Intel Xeon).", "Together these used 45 vCPU-hours."]}}